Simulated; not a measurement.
{"formula": "Ca8As5Br", "space_group": "I-4", "property": "effective masses", "method": {"name": "r²SCAN+rVV10 without spin–orbit coupling or phonons, as the bare bands' conductivity masses, averaged over each edge's carriers at 300 K", "program": "The DFT code and BoltzTraP2 26.3.1", "known_error": "In our tests against HSE06 with spin–orbit coupling, r²SCAN's mean masses were 8% off for the electrons of 12 semiconductors and 13% off for the holes of nine, which were mostly too light."}, "notes": ["A carrier's mass is the harmonic mean over directions.", "The distance to the next band is the least at one k-point, among the states within 0.1 eV of the edge.", "Spin–orbit coupling splits a degenerate valence top, and can make the holes' density-of-states mass lighter.", "The remaining notes are on the crystal's structure and ground state.", "The gap in r²SCAN+rVV10 is typically 20 to 30% too narrow, by our tests."], "structure": {"cell": {"a": 8.936, "c": 8.911}, "sites": [["Ca", "8g", 0.0718, 0.3109, 0.9301], ["Ca", "8g", 0.0725, 0.1683, 0.3056], ["As", "2a", 0, 0, 0], ["As", "8g", 0.1333, 0.2489, 0.6182], ["Br", "2c", 0, 0.5, 0.25]], "relaxed_in": "r²SCAN+rVV10", "starting_structure": "a calculated one from the Alexandria database"}, "values": {"electron_mass_mₑ": 1.3, "electron_masses_by_direction_mₑ": {"in the ab plane": 2.2, "along c": 0.67}, "electron_density_of_states_mass_mₑ": 2.6, "effective_density_of_conduction_states_at_300_K_per_cm3": 1e+20, "conduction_bottom_at": "Γ", "distance_to_the_next_conduction_band_eV": 0.04, "hole_mass_mₑ": 0.66, "hole_masses_by_direction_mₑ": {"in the ab plane": 0.59, "along c": 0.89}, "hole_density_of_states_mass_mₑ": 1.0, "effective_density_of_valence_states_at_300_K_per_cm3": 2.7e+19, "valence_top_at": "Γ", "distance_to_the_next_valence_band_eV": 0.0}, "ground_state": {"method": "r²SCAN+rVV10", "program": "dft", "energy_above_hull_meV_per_atom": 0, "magnetic_order": "none"}, "notes_on_the_results": {"notes": ["Two bands meet at the valence top, to within 5 meV."]}, "run_times": {"this_property": ["r²SCAN+rVV10 single point with band energies, 6 runs (14 atoms, 3×3×3 k-mesh): from 7 s (bands at 32 k-points) to 36 s (bands at 320 k-points) on 16 vCPUs (AMD EPYC), summing to 2.0 min.", "BoltzTraP2, band interpolation and Boltzmann transport (14 atoms, 9 bands, 670 irreducible k-points): 21 s on 4 vCPUs (AMD EPYC).", "Together these used 34 vCPU-minutes."]}}